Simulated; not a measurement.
{"material": "amorphous Ta₈₁Bi₁₉ oxide", "family": "optical oxide films and glasses", "design": {"base": "Ta", "second": "Bi", "second_percent": 19, "third": null, "third_percent": 0, "fourth": null, "fourth_percent": 0}, "nominal_atomic_percent": {"Bi": 5.74, "O": 69.79, "Ta": 24.47}, "method": "One cell of this glass, which learned potentials quenched from the melt and DFT then relaxed. One cell's values scatter about the glass's. Springs kept the hot anions from pairing. So fast a quench leaves more disorder than a real glass has, and the composition may really crystallise or unmix. VASP then calculated the cells in r²SCAN+rVV10 at one k-point, without spin. A cell counts as relaxed if no force is over 0.15 eV/Å. A learned potential proposes how the ions follow a strain or a field, and directions in which it slides are pinned. That can leave one cell's modulus a fifth too high. The moduli are Voigt's averages, an upper bound. Neighbours are counted within 1.32 times the cation's usual distance to its three nearest anions, and their means are over the cations. The mean bond length averages each kind of bond's median. The formation energy is from the elements' crystals and molecules, whose runs had their own cutoff and k-meshes, with no correction. The electrons' responses are plain r²SCAN's. ε∞ and the Born charges are from our DFT code, by perturbation theory on a 3×3×3 mesh, and the ions' part of κ from its r²SCAN+rVV10 forces at one k-point. For the charges and the ions' part, our DFT code first relaxed each cell's atoms and volume again, in r²SCAN+rVV10. ε∞, the other values and any relaxed structure shown are of the cells as VASP had relaxed them. The spectrum is VASP's, of independent electrons on a 2×2×2 mesh, with the empty bands raised by HSE06's shift. Tauc's line is fitted where α is 30,000 to 200,000 per cm, and no gap is given where it ends well below the cells' lowest transitions. The index is at 633 nm, from our DFT code's ε∞, with that spectrum's dispersion.", "check_against_measurements": {"summary": "Against measurements on dense films and bulk glasses of oxides and oxynitrides, this method's mean error, and its root-mean-square error in a change, were: density 1% low and 5% (45 cases); Young's modulus 18% low and 21% (29 cases); index 1% high and 3% (34 cases); dielectric constant κ 3% low and 37% (76 cases); Tauc gap 13% low and 23% (31 cases, and 1 with no value). Over amorphous materials of all sorts, they were 1% high and 2% for 50 bond lengths, and 1% high and 13% for 53 coordination numbers. No formation energy or thermal conductivity was compared. Those cases had ε∞, the Born charges and the forces from VASP, so the index and κ with our DFT code's haven't been compared with measurements.", "properties": {"density": {"bar": "met", "least_change_taken_as_resolved": "12%"}, "Young's modulus": {"bar": "missed, with an error in a change of 21% (23% among films), against a bar of 11% and 64% for predicting no change", "least_change_taken_as_resolved": "26%"}, "refractive index": {"bar": "missed, with an error in a change of 4.1% among films, against a bar of 3.5% and 19% for predicting no change", "least_change_taken_as_resolved": "7%"}, "dielectric constant κ": {"bar": "missed, with an error in a change of 37% (45% among films), against a bar of 15% and 90% for predicting no change", "least_change_taken_as_resolved": "57%"}, "Tauc gap": {"bar": "missed, with an error in a change of 23%, against a bar of 9% and 39% for predicting no change", "least_change_taken_as_resolved": "26%"}, "mean bond length": {"bar": "missed, with an error in a change of 2.7% among films, against a bar of 2% and 22% for predicting no change", "least_change_taken_as_resolved": "4%"}, "mean coordination number": {"bar": "missed, with an error in a change of 13% (15% among films), against a bar of 10% and 69% for predicting no change", "least_change_taken_as_resolved": "17%"}}}, "atoms_in_the_cell": {"Bi": 5, "O": 70, "Ta": 25}, "density_g_per_cm3": 7.468, "youngs_modulus_gpa": 74.636, "mean_coordination": 5.467, "mean_bond_length_angstrom": 2.002, "formation_energy_ev_per_atom": -2.806, "static_dielectric_constant": 18.034, "refractive_index": 2.111, "tauc_gap_ev": 4.528, "bulk_modulus_gpa": 54.268, "shear_modulus_gpa": 29.366, "electronic_dielectric_constant": 4.266, "hse06_gap_between_levels_at_gamma_ev": 4.375, "failures": [], "structure_from_the_learned_potential": {"cubic_cell_side_angstrom": 11.411, "positions_angstrom": {"Bi": [[3.692, 10.008, 8.065], [1.922, 2.428, 2.995], [3.808, 4.805, 9.202], [9.433, 3.162, 11.366], [10.604, 6.766, 10.489]], "O": [[7.782, 3.213, 4.267], [1.311, 9.358, 8.984], [10.218, 8.811, 8.217], [6.974, 9.364, 4.308], [3.385, 2.533, 9.569], [0.794, 9.115, 3.426], [2.082, 10.126, 1.279], [7.28, 1.653, 9.108], [9.301, 8.086, 0.53], [7.825, 0.59, 4.345], [4.811, 3.109, 4.87], [8.428, 10.196, 6.548], [0.262, 4.043, 7.35], [8.138, 7.3, 8.973], [8.767, 10.049, 2.577], [5.202, 0.255, 4.613], [11.109, 5.21, 0.44], [11.083, 6.815, 6.286], [2.54, 7.927, 7.135], [6.442, 5.593, 4.693], [4.987, 9.72, 6.46], [8.774, 5.999, 4.826], [9.377, 4.525, 2.229], [0.302, 1.365, 6.705], [5.455, 6.274, 9.737], [0.713, 7.984, 11.295], [7.338, 4.997, 7.697], [5.316, 1.634, 11.389], [0.02, 2.949, 2.293], [2.514, 5.712, 10.813], [2.653, 5.325, 6.466], [4.139, 4.058, 2.166], [1.62, 0.541, 4.101], [5.357, 7.703, 4.818], [0.412, 2.409, 9.737], [7.636, 7.201, 2.786], [4.836, 0.345, 8.549], [10.147, 0.687, 8.695], [3.209, 8.825, 4.681], [8.239, 10.129, 9.611], [2.187, 1.959, 0.893], [1.585, 6.913, 4.853], [6.482, 4.726, 2.363], [10.959, 6.615, 3.132], [6.529, 8.973, 0.452], [9.219, 2.709, 6.823], [0.514, 4.382, 4.416], [5.916, 8.561, 9.007], [3.556, 8.867, 10.682], [4.903, 6.545, 7.051], [10.478, 11.175, 4.797], [2.731, 7.362, 1.926], [9.371, 8.461, 4.674], [5.591, 3.439, 8.629], [3.74, 5.811, 4.159], [7.373, 7.82, 6.692], [2.282, 11.378, 10.176], [9.294, 3.362, 9.175], [4.375, 9.74, 2.745], [2.419, 11.033, 6.693], [4.876, 6.81, 0.755], [11.23, 10.523, 10.961], [0.4, 9.322, 6.01], [6.701, 2.197, 6.448], [1.832, 4.96, 2.037], [5.965, 2.162, 2.643], [0.584, 6.64, 8.732], [9.077, 1.031, 0.001], [7.352, 3.491, 0.164], [4.557, 4.283, 11.274]], "Ta": [[0.85, 5.27, 5.988], [0.895, 11.291, 5.669], [5.236, 8.076, 10.767], [5.042, 4.583, 3.822], [8.016, 8.647, 1.634], [5.423, 1.752, 9.5], [5.747, 3.204, 1.044], [9.68, 11.223, 10.204], [6.351, 1.752, 4.57], [3.357, 5.627, 1.007], [1.985, 1.731, 10.499], [1.563, 9.572, 10.942], [6.492, 6.641, 8.139], [11.273, 7.891, 4.495], [3.529, 7.06, 5.683], [7.354, 7.407, 4.8], [8.411, 9.02, 8.071], [5.064, 9.738, 4.607], [0.686, 8.163, 7.695], [8.821, 10.45, 4.626], [8.081, 4.826, 3.514], [11.372, 4.884, 2.299], [7.61, 3.085, 7.834], [10.738, 2.493, 7.93], [2.618, 8.993, 2.705]]}}, "structure_relaxed_by_dft": {"cubic_cell_side_angstrom": 11.415, "positions_angstrom": {"Bi": [[3.701, 9.961, 8.095], [1.955, 2.416, 3.004], [3.85, 4.756, 9.195], [9.468, 3.115, 11.411], [10.571, 6.746, 10.447]], "O": [[7.691, 3.302, 4.363], [1.327, 9.326, 8.971], [10.242, 8.841, 8.186], [6.948, 9.417, 4.264], [3.453, 2.477, 9.595], [0.758, 9.078, 3.414], [1.999, 10.131, 1.273], [7.335, 1.639, 9.213], [9.281, 8.108, 0.446], [7.816, 0.655, 4.292], [4.847, 3.176, 5.061], [8.44, 10.232, 6.467], [0.277, 4.041, 7.319], [8.127, 7.359, 8.939], [8.763, 10.076, 2.528], [5.172, 0.301, 4.674], [11.036, 5.182, 0.437], [11.091, 6.8, 6.258], [2.561, 7.937, 7.12], [6.434, 5.667, 4.644], [4.98, 9.726, 6.448], [8.756, 6.053, 4.843], [9.387, 4.421, 2.277], [0.292, 1.338, 6.689], [5.452, 6.262, 9.729], [0.712, 7.923, 11.285], [7.326, 5.005, 7.741], [5.365, 1.604, 0.079], [0.036, 2.911, 2.282], [2.565, 5.696, 10.79], [2.679, 5.331, 6.486], [4.124, 4.105, 2.165], [1.674, 0.49, 4.079], [5.331, 7.745, 4.762], [0.455, 2.456, 9.712], [7.67, 7.219, 2.753], [4.921, 0.255, 8.678], [10.164, 0.72, 8.736], [3.184, 8.838, 4.666], [8.18, 10.159, 9.513], [2.205, 1.969, 0.893], [1.599, 6.898, 4.847], [6.516, 4.761, 2.343], [10.938, 6.549, 3.164], [6.512, 9.0, 0.423], [9.225, 2.731, 6.856], [0.607, 4.334, 4.388], [5.822, 8.551, 8.983], [3.529, 8.86, 10.712], [4.919, 6.561, 7.008], [10.498, 11.188, 4.741], [2.762, 7.383, 1.932], [9.352, 8.497, 4.631], [5.652, 3.391, 8.687], [3.785, 5.761, 4.172], [7.357, 7.848, 6.658], [2.223, 11.366, 10.186], [9.309, 3.38, 9.202], [4.313, 9.852, 2.748], [2.405, 11.022, 6.706], [4.908, 6.811, 0.766], [11.173, 10.426, 10.907], [0.393, 9.302, 5.985], [6.754, 2.099, 6.559], [1.815, 4.974, 1.986], [5.845, 2.326, 2.799], [0.567, 6.62, 8.701], [9.091, 0.965, 0.049], [7.373, 3.475, 0.184], [4.585, 4.266, 11.29]], "Ta": [[0.893, 5.262, 5.96], [0.904, 11.269, 5.647], [5.213, 8.071, 10.768], [5.095, 4.517, 3.829], [8.013, 8.665, 1.582], [5.462, 1.701, 9.595], [5.757, 3.227, 1.077], [9.632, 11.196, 10.19], [6.337, 1.789, 4.713], [3.37, 5.649, 1.012], [1.999, 1.73, 10.505], [1.518, 9.547, 10.936], [6.481, 6.671, 8.123], [11.228, 7.874, 4.497], [3.534, 7.06, 5.636], [7.322, 7.463, 4.757], [8.433, 9.054, 7.988], [5.032, 9.79, 4.593], [0.7, 8.152, 7.669], [8.816, 10.51, 4.543], [8.089, 4.867, 3.527], [11.375, 4.851, 2.294], [7.642, 3.094, 7.946], [10.767, 2.49, 7.918], [2.586, 9.022, 2.7]]}}, "run_times": ["r²SCAN response to a field in our DFT code, 8 runs (99 to 100 atoms): 40 to 48 s each on one H100.", "r²SCAN+rVV10 relaxation in our DFT code, 4 runs (99 to 100 atoms): 115 to 162 s each on 8 vCPUs (AMD EPYC, Intel Xeon).", "r²SCAN+rVV10 force constants in our DFT code, along moves proposed by the learned potential PET-MAD-S 1.6, 4 runs (99 to 100 atoms): 211 to 254 s each on 8 vCPUs (AMD EPYC)."]}